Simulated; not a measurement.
{"formula": "CoFeCrO4", "space_group": "P4_1", "property": "electric field gradients and quadrupole couplings", "method": {"name": "r²SCAN+U (U = 2.3 eV on Co, 2.5 eV on Fe and 1 eV on Cr)", "program": "dft", "known_error": "In our tests on 74 crystals, none a known magnet or with a U, 83 quadrupole couplings lay typically 10% from the measured ones, but small ones can be far off, and in four salts with nearly degenerate d orbitals Fe's Mössbauer splittings were mostly 1.6 to 3 times too large."}, "notes": ["The gradients are for atoms at rest. Vzz is the tensor's principal value of largest size. A coupling is the size of eQVzz/h, for the isotope's tabulated quadrupole moment Q (Stone, IAEA, INDC(NDS)-0833, 2021). A site's number counts its element's sites in the structure's order.", "The gradients are those of the magnetic state, whose order, uneven filling of the orbitals or slight distortion can give a site a gradient or an asymmetry that the structure's symmetry forbids. Where it makes a site's atoms differ, the largest is given. An NQR line leaves out the hyperfine field of that order, which would split it.", "The remaining notes are on the crystal's structure and ground state.", "In our tests on oxides, the gap in r²SCAN with a U missed measured ones by 0.5 eV on average, and was about as often too wide as too narrow.", "r²SCAN+U can choose the wrong magnetic order, or give one to a crystal that really has none.", "With a U, an order of the d orbitals can distort a crystal far more than it really does."], "caution": "Some of these results are doubtful; see the notes after them.", "structure": {"cell": {"a": 5.919, "c": 8.321}, "sites": [["Co", "4a", 0.0001, 0.245, 0], ["Fe", "4a", 0.2533, 0.2545, 0.376], ["Cr", "4a", 0.2476, 0.5004, 0.7514], ["O", "4a", 0.0122, 0.2643, 0.7514], ["O", "4a", 0.0149, 0.7401, 0.7514], ["O", "4a", 0.2598, 0.5152, 0.5128], ["O", "4a", 0.2623, 0.4871, 0.9889]], "relaxed_in": "r²SCAN+U (U = 2.3 eV on Co, 2.5 eV on Fe and 1 eV on Cr)", "starting_structure": "a calculated one from the Open Quantum Materials Database"}, "values": {"sites": {"Co": {"Vzz_1e21_V_per_m2": 9.95, "asymmetry": 0.68, "Vzz_axis": "at 53° to its shortest bond (to O)", "isotope": "59Co", "quadrupole_coupling_size_MHz": 101, "highest_NQR_line_MHz": 20.6}, "Fe": {"Vzz_1e21_V_per_m2": -2.19, "asymmetry": 0.84}, "Cr": {"Vzz_1e21_V_per_m2": -0.61, "asymmetry": 0.74, "isotope": "53Cr", "quadrupole_coupling_size_MHz": 2.21, "highest_NQR_line_MHz": 1.2}, "O1": {"Vzz_1e21_V_per_m2": 3.0, "asymmetry": 0.37, "isotope": "17O", "quadrupole_coupling_size_MHz": 1.86, "highest_NQR_line_MHz": 0.543}, "O2": {"Vzz_1e21_V_per_m2": 2.65, "asymmetry": 0.54, "isotope": "17O", "quadrupole_coupling_size_MHz": 1.64, "highest_NQR_line_MHz": 0.468}, "O3": {"Vzz_1e21_V_per_m2": 2.59, "asymmetry": 0.69, "isotope": "17O", "quadrupole_coupling_size_MHz": 1.6, "highest_NQR_line_MHz": 0.447}, "O4": {"Vzz_1e21_V_per_m2": 2.95, "asymmetry": 0.51, "isotope": "17O", "quadrupole_coupling_size_MHz": 1.82, "highest_NQR_line_MHz": 0.523}}}, "ground_state": {"method": "r²SCAN+U", "program": "dft", "energy_above_hull_meV_per_atom": 11, "magnetic_order": "ferrimagnetic"}, "notes_on_the_results": {"notes": ["By Löwdin's projections, Co's d orbitals hold 7.25 electrons, and dxy + dx²−y² − (dxz + dyz)/2 − dz² is +0.37, with z along the axis of Vzz. These counts move charge from anions to cations, so they compare only between sites with like neighbours, and to about 0.03 electron. A positive imbalance makes Vzz more positive, but uneven p orbitals, which aren't counted, often outweigh it.", "Where the asymmetry is near 1, Vzz's sign and axis say little.", "The remaining notes are on the crystal's structure and ground state.", "The crystal's structure is within 0.1 Å of space group P4_122.", "The crystal's relaxation began in space group P4_122 with 28 atoms in the primitive cell, and didn't keep that symmetry.", "The electrons with a U may settle in several states, and this is the lowest that a search found in this cell."]}, "run_times": {"this_property": ["r²SCAN+U single point with electric field gradients (28 atoms, 150 k-points, spin-polarised): 71 s on 16 vCPUs (Intel Xeon).", "r²SCAN+U single point (28 atoms, 150 k-points, spin-polarised): 2.1 min on 16 vCPUs (Intel Xeon).", "Together these used 53 vCPU-minutes."]}}